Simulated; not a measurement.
{"material": "amorphous Si₀.₈Sn₀.₂O₁.₇₁N₀.₁₉ on GaN", "family": "amorphous insulators on GaN and silicon carbide", "design": {"channel": "GaN", "host": "Si", "guest": "Sn", "share": 0.2, "nitrogen": 0.1}, "what": "one periodic stack of amorphous Si₀.₈Sn₀.₂O₁.₇₁N₀.₁₉ and GaN(0001), with two interfaces", "formula": "Ga120Sn8H18N128O77Si32", "method": "Quenched from the melt with the learned potential PET-MAD, and partly relaxed in r²SCAN with the channel's inner planes held. The barriers use this stack's line-up, HSE06 edges for the channel, and dielectric-dependent PBE0 edges for the vibrating glass. The channel is two mirrored halves, whose backs are capped with hydrogen and face each other across a gap.", "check_against_measurements": {"summary": "Barriers for holes were compared with 18 photoemission values from three groups, mostly of simple oxides on GaN. A change of insulator within one group's values was 0.63 eV off, against 1.03 eV for predicting no change, but among the metal oxides alone it was hardly better than predicting no change. Barriers for electrons failed the same check (1.6 eV off, no better than no change), and oxynitrides, the interface's own dipole and the other properties are unchecked.", "properties": {"barrier for holes": {"bar": "missed, with an error in a change of 0.63 eV, where 0.5 was allowed and predicting no change gives 1.03", "least_change_taken_as_resolved": "0.65 eV"}}, "failed": {"barrier for electrons": "an error in a change of 1.63 eV, against a bar of 0.50 and 1.60 for predicting no change"}}, "known_limit": "Against 12 measured cases on GaN and SiC, ten of this method's conduction edges were within about 0.8 eV, as often high as low. MgO's was about 3 eV too low, and that of an oxide of Al and Ti 1.5 eV too high. So a change in the barrier for electrons between insulators was no better than predicting none.", "caveats": ["By our own rule, a cell is partly crystallised if its cations' strongest Bragg peak is over half a perfect crystal's. Glassy ones have 0.15 to 0.4 of it, and some lie between.", "The hybrid's gaps of these glasses can miss those of real films by about 2 eV either way. Silica's is 9.9 eV against a measured 8.9 (Afanas'ev and Stesmans, 2000), and MgO's barriers on GaN are 2.3 eV for holes and 0.1 for electrons, against a measured 1.2 and 2.8 (Supardan and colleagues, 2019)."], "against_photoemission": "This very pair wasn't compared. In the check's SiO₂ on GaN, the barrier for holes is within 0.1 eV of the median of 2 series of measurements (whose values span 1.2 eV). Nitrogen moves the valence edge, and this design may miss by another amount.", "quench_ps": 13.8, "partly_crystallised": false, "strongest_bragg_peak_of_the_cations": 0.235, "barriers_ev": {"electrons": null, "holes": null}, "r2scan_gap_at_one_k_point_ev": 0.108, "largest_force_left_ev_angstrom": 0.122, "structure_from_learned_potential": {"lattice_angstrom": [[9.567, 5.524, 0.0], [-9.567, 5.524, 0.0], [0.0, 0.0, 48.424]], "sites_fractional": [["Ga", 0.9888, 0.5044, 0.5823], ["Ga", 0.1576, 0.8183, 0.5785], ["Ga", 0.0107, 0.0169, 0.5791], ["Ga", 0.1569, 0.3159, 0.5808], ["Ga", 0.3255, 0.6549, 0.5807], ["Ga", 0.3238, 0.1611, 0.5783], ["Ga", 0.4901, 0.4884, 0.5768], ["Ga", 0.6629, 0.8437, 0.5799], ["Ga", 0.4955, 0.9993, 0.5838], ["Ga", 0.6763, 0.3366, 0.5769], ["Ga", 0.8363, 0.6715, 0.5789], ["Ga", 0.8189, 0.1655, 0.5791], ["N", 0.1647, 0.6593, 0.5654], ["N", 0.3253, 0.9924, 0.5676], ["N", 0.168, 0.1677, 0.5617], ["N", 0.3239, 0.4875, 0.5666], ["N", 0.4911, 0.8304, 0.568], ["N", 0.501, 0.3273, 0.5669], ["N", 0.6603, 0.6666, 0.5676], ["N", 0.8357, 0.002, 0.5669], ["N", 0.6534, 0.1615, 0.5645], ["N", 0.8334, 0.5101, 0.5639], ["N", 0.0014, 0.8412, 0.568], ["N", 0.9954, 0.3334, 0.5695], ["Ga", 0.1665, 0.6654, 0.5256], ["Ga", 0.3333, 0.999, 0.5267], ["Ga", 0.167, 0.1671, 0.5235], ["Ga", 0.331, 0.498, 0.5259], ["Ga", 0.4981, 0.8335, 0.5269], ["Ga", 0.5001, 0.3318, 0.5256], ["Ga", 0.6662, 0.6671, 0.5261], ["Ga", 0.8341, 0.0002, 0.5261], ["Ga", 0.6641, 0.1649, 0.5252], ["Ga", 0.8343, 0.5015, 0.5247], ["Ga", 0.0009, 0.8352, 0.526], ["Ga", 0.0, 0.334, 0.5272], ["N", 0.0, 0.5, 0.5126], ["N", 0.1667, 0.8333, 0.5126], ["N", 0.0, 0.0, 0.5126], ["N", 0.1667, 0.3333, 0.5126], ["N", 0.3333, 0.6667, 0.5126], ["N", 0.3333, 0.1667, 0.5126], ["N", 0.5, 0.5, 0.5126], ["N", 0.6667, 0.8333, 0.5126], ["N", 0.5, 0.0, 0.5126], ["N", 0.6667, 0.3333, 0.5126], ["N", 0.8333, 0.6667, 0.5126], ["N", 0.8333, 0.1667, 0.5126], ["Ga", 0.0, 0.5, 0.4721], ["Ga", 0.1667, 0.8333, 0.4721], ["Ga", 0.0, 0.0, 0.4721], ["Ga", 0.1667, 0.3333, 0.4721], ["Ga", 0.3333, 0.6667, 0.4721], ["Ga", 0.3333, 0.1667, 0.4721], ["Ga", 0.5, 0.5, 0.4721], ["Ga", 0.6667, 0.8333, 0.4721], ["Ga", 0.5, 0.0, 0.4721], ["Ga", 0.6667, 0.3333, 0.4721], ["Ga", 0.8333, 0.6667, 0.4721], ["Ga", 0.8333, 0.1667, 0.4721], ["N", 0.1667, 0.6667, 0.4589], ["N", 0.3333, 1.0, 0.4589], ["N", 0.1667, 0.1667, 0.4589], ["N", 0.3333, 0.5, 0.4589], ["N", 0.5, 0.8333, 0.4589], ["N", 0.5, 0.3333, 0.4589], ["N", 0.6667, 0.6667, 0.4589], ["N", 0.8333, 1.0, 0.4589], ["N", 0.6667, 0.1667, 0.4589], ["N", 0.8333, 0.5, 0.4589], ["N", 0.0, 0.8333, 0.4589], ["N", 1.0, 0.3333, 0.4589], ["Ga", 0.1667, 0.6667, 0.4185], ["Ga", 0.3333, 1.0, 0.4185], ["Ga", 0.1667, 0.1667, 0.4185], ["Ga", 0.3333, 0.5, 0.4185], ["Ga", 0.5, 0.8333, 0.4185], ["Ga", 0.5, 0.3333, 0.4185], ["Ga", 0.6667, 0.6667, 0.4185], ["Ga", 0.8333, 1.0, 0.4185], ["Ga", 0.6667, 0.1667, 0.4185], ["Ga", 0.8333, 0.5, 0.4185], ["Ga", 0.0, 0.8333, 0.4185], ["Ga", 1.0, 0.3333, 0.4185], ["N", 0.0, 0.5, 0.4053], ["N", 0.1667, 0.8333, 0.4053], ["N", 0.0, 0.0, 0.4053], ["N", 0.1667, 0.3333, 0.4053], ["N", 0.3333, 0.6667, 0.4053], ["N", 0.3333, 0.1667, 0.4053], ["N", 0.5, 0.5, 0.4053], ["N", 0.6667, 0.8333, 0.4053], ["N", 0.5, 0.0, 0.4053], ["N", 0.6667, 0.3333, 0.4053], ["N", 0.8333, 0.6667, 0.4053], ["N", 0.8333, 0.1667, 0.4053], ["Ga", 0.0, 0.5, 0.3649], ["Ga", 0.1667, 0.8333, 0.3649], ["Ga", 0.0, 0.0, 0.3649], ["Ga", 0.1667, 0.3333, 0.3649], ["Ga", 0.3333, 0.6667, 0.3649], ["Ga", 0.3333, 0.1667, 0.3649], ["Ga", 0.5, 0.5, 0.3649], ["Ga", 0.6667, 0.8333, 0.3649], ["Ga", 0.5, 0.0, 0.3649], ["Ga", 0.6667, 0.3333, 0.3649], ["Ga", 0.8333, 0.6667, 0.3649], ["Ga", 0.8333, 0.1667, 0.3649], ["N", 0.1667, 0.6667, 0.3517], ["N", 0.3333, 1.0, 0.3517], ["N", 0.1667, 0.1667, 0.3517], ["N", 0.3333, 0.5, 0.3517], ["N", 0.5, 0.8333, 0.3517], ["N", 0.5, 0.3333, 0.3517], ["N", 0.6667, 0.6667, 0.3517], ["N", 0.8333, 1.0, 0.3517], ["N", 0.6667, 0.1667, 0.3517], ["N", 0.8333, 0.5, 0.3517], ["N", 0.0, 0.8333, 0.3517], ["N", 1.0, 0.3333, 0.3517], ["H", 0.3333, 1.0, 0.3306], ["H", 0.1667, 0.1667, 0.3306], ["H", 0.3333, 0.5, 0.3306], ["H", 0.5, 0.8333, 0.3306], ["H", 0.6667, 0.6667, 0.3306], ["H", 0.6667, 0.1667, 0.3306], ["H", 0.8333, 0.5, 0.3306], ["H", 0.0, 0.8333, 0.3306], ["H", 1.0, 0.3333, 0.3306], ["Ga", 0.0033, 0.512, 0.9994], ["Ga", 0.1815, 0.8418, 0.0029], ["Ga", 0.9926, 0.9935, 0.9996], ["Ga", 0.1643, 0.3371, 0.9985], ["Ga", 0.3405, 0.6718, 0.9999], ["Ga", 0.3416, 0.1682, 0.9994], ["Ga", 0.5037, 0.5044, 0.0012], ["Ga", 0.6907, 0.8568, 0.9963], ["Ga", 0.5297, 0.0114, 0.9996], ["Ga", 0.6697, 0.3367, 0.9982], ["Ga", 0.8384, 0.6911, 0.9985], ["Ga", 0.8221, 0.1634, 0.0018], ["N", 0.1742, 0.6719, 0.0147], ["N", 0.3507, 0.0053, 0.0132], ["N", 0.1672, 0.166, 0.0103], ["N", 0.3328, 0.5006, 0.0128], ["N", 0.5108, 0.8348, 0.0123], ["N", 0.5027, 0.336, 0.013], ["N", 0.6672, 0.6742, 0.0132], ["N", 0.844, 0.0129, 0.016], ["N", 0.6709, 0.1826, 0.0171], ["N", 0.8337, 0.5135, 0.0106], ["N", 0.0146, 0.84, 0.0142], ["N", 0.9961, 0.3382, 0.0119], ["Ga", 0.1677, 0.6669, 0.0541], ["Ga", 0.337, 0.0014, 0.0534], ["Ga", 0.1661, 0.1662, 0.0522], ["Ga", 0.3332, 0.5002, 0.0531], ["Ga", 0.5024, 0.8336, 0.0525], ["Ga", 0.5013, 0.3333, 0.053], ["Ga", 0.667, 0.6685, 0.0529], ["Ga", 0.8335, 0.0005, 0.0545], ["Ga", 0.6668, 0.1684, 0.0551], ["Ga", 0.8324, 0.5014, 0.0519], ["Ga", 0.0012, 0.8336, 0.0539], ["Ga", 0.9988, 0.3336, 0.0526], ["N", 0.0, 0.5, 0.0669], ["N", 0.1667, 0.8333, 0.0669], ["N", 0.0, 0.0, 0.0669], ["N", 0.1667, 0.3333, 0.0669], ["N", 0.3333, 0.6667, 0.0669], ["N", 0.3333, 0.1667, 0.0669], ["N", 0.5, 0.5, 0.0669], ["N", 0.6667, 0.8333, 0.0669], ["N", 0.5, 0.0, 0.0669], ["N", 0.6667, 0.3333, 0.0669], ["N", 0.8333, 0.6667, 0.0669], ["N", 0.8333, 0.1667, 0.0669], ["Ga", 0.0, 0.5, 0.1073], ["Ga", 0.1667, 0.8333, 0.1073], ["Ga", 0.0, 0.0, 0.1073], ["Ga", 0.1667, 0.3333, 0.1073], ["Ga", 0.3333, 0.6667, 0.1073], ["Ga", 0.3333, 0.1667, 0.1073], ["Ga", 0.5, 0.5, 0.1073], ["Ga", 0.6667, 0.8333, 0.1073], ["Ga", 0.5, 0.0, 0.1073], ["Ga", 0.6667, 0.3333, 0.1073], ["Ga", 0.8333, 0.6667, 0.1073], ["Ga", 0.8333, 0.1667, 0.1073], ["N", 0.1667, 0.6667, 0.1205], ["N", 0.3333, 1.0, 0.1205], ["N", 0.1667, 0.1667, 0.1205], ["N", 0.3333, 0.5, 0.1205], ["N", 0.5, 0.8333, 0.1205], ["N", 0.5, 0.3333, 0.1205], ["N", 0.6667, 0.6667, 0.1205], ["N", 0.8333, 1.0, 0.1205], ["N", 0.6667, 0.1667, 0.1205], ["N", 0.8333, 0.5, 0.1205], ["N", 0.0, 0.8333, 0.1205], ["N", 1.0, 0.3333, 0.1205], ["Ga", 0.1667, 0.6667, 0.1609], ["Ga", 0.3333, 1.0, 0.1609], ["Ga", 0.1667, 0.1667, 0.1609], ["Ga", 0.3333, 0.5, 0.1609], ["Ga", 0.5, 0.8333, 0.1609], ["Ga", 0.5, 0.3333, 0.1609], ["Ga", 0.6667, 0.6667, 0.1609], ["Ga", 0.8333, 1.0, 0.1609], ["Ga", 0.6667, 0.1667, 0.1609], ["Ga", 0.8333, 0.5, 0.1609], ["Ga", 0.0, 0.8333, 0.1609], ["Ga", 1.0, 0.3333, 0.1609], ["N", 0.0, 0.5, 0.1741], ["N", 0.1667, 0.8333, 0.1741], ["N", 0.0, 0.0, 0.1741], ["N", 0.1667, 0.3333, 0.1741], ["N", 0.3333, 0.6667, 0.1741], ["N", 0.3333, 0.1667, 0.1741], ["N", 0.5, 0.5, 0.1741], ["N", 0.6667, 0.8333, 0.1741], ["N", 0.5, 0.0, 0.1741], ["N", 0.6667, 0.3333, 0.1741], ["N", 0.8333, 0.6667, 0.1741], ["N", 0.8333, 0.1667, 0.1741], ["Ga", 0.0, 0.5, 0.2145], ["Ga", 0.1667, 0.8333, 0.2145], ["Ga", 0.0, 0.0, 0.2145], ["Ga", 0.1667, 0.3333, 0.2145], ["Ga", 0.3333, 0.6667, 0.2145], ["Ga", 0.3333, 0.1667, 0.2145], ["Ga", 0.5, 0.5, 0.2145], ["Ga", 0.6667, 0.8333, 0.2145], ["Ga", 0.5, 0.0, 0.2145], ["Ga", 0.6667, 0.3333, 0.2145], ["Ga", 0.8333, 0.6667, 0.2145], ["Ga", 0.8333, 0.1667, 0.2145], ["N", 0.1667, 0.6667, 0.2278], ["N", 0.3333, 1.0, 0.2278], ["N", 0.1667, 0.1667, 0.2278], ["N", 0.3333, 0.5, 0.2278], ["N", 0.5, 0.8333, 0.2278], ["N", 0.5, 0.3333, 0.2278], ["N", 0.6667, 0.6667, 0.2278], ["N", 0.8333, 1.0, 0.2278], ["N", 0.6667, 0.1667, 0.2278], ["N", 0.8333, 0.5, 0.2278], ["N", 0.0, 0.8333, 0.2278], ["N", 1.0, 0.3333, 0.2278], ["H", 0.3333, 1.0, 0.2488], ["H", 0.1667, 0.1667, 0.2488], ["H", 0.3333, 0.5, 0.2488], ["H", 0.5, 0.8333, 0.2488], ["H", 0.6667, 0.6667, 0.2488], ["H", 0.6667, 0.1667, 0.2488], ["H", 0.8333, 0.5, 0.2488], ["H", 0.0, 0.8333, 0.2488], ["H", 1.0, 0.3333, 0.2488], ["Si", 0.6497, 0.6581, 0.6179], ["O", 0.4885, 0.886, 0.8881], ["Si", 0.805, 0.8011, 0.9405], ["O", 0.0416, 0.2591, 0.8066], ["Si", 0.0359, 0.8816, 0.6789], ["N", 0.3261, 0.8349, 0.7225], ["O", 0.7101, 0.0686, 0.6093], ["Si", 0.2533, 0.3725, 0.6812], ["O", 0.6753, 0.2867, 0.962], ["O", 0.5168, 0.503, 0.6175], ["O", 0.7792, 0.237, 0.6536], ["O", 0.1608, 0.9315, 0.7018], ["Sn", 0.4069, 0.8325, 0.8028], ["Si", 0.7195, 0.1779, 0.9494], ["Sn", 0.1667, 0.7176, 0.7486], ["Si", 0.4241, 0.743, 0.87], ["Si", 0.1309, 0.5766, 0.897], ["O", 0.1103, 0.0889, 0.8804], ["Si", 0.5213, 0.1255, 0.7495], ["O", 0.0318, 0.702, 0.8353], ["O", 0.1069, 0.5249, 0.737], ["O", 0.2571, 0.6402, 0.8746], ["O", 0.1541, 0.3576, 0.9616], ["O", 0.0757, 0.0135, 0.659], ["O", 0.0378, 0.1752, 0.9224], ["O", 0.9916, 0.5462, 0.8801], ["O", 0.4265, 0.9753, 0.6197], ["O", 0.3831, 0.0097, 0.918], ["O", 0.8099, 0.8025, 0.7435], ["N", 0.1219, 0.1699, 0.6132], ["O", 0.3584, 0.1379, 0.9629], ["O", 0.6099, 0.0478, 0.7423], ["Si", 0.1233, 0.254, 0.7792], ["O", 0.4112, 0.1081, 0.7254], ["Si", 0.8, 0.8706, 0.7137], ["O", 0.6261, 0.7866, 0.6175], ["N", 0.3777, 0.3291, 0.6805], ["O", 0.0459, 0.2655, 0.8587], ["Si", 0.1848, 0.6972, 0.9518], ["O", 0.8364, 0.502, 0.6512], ["Si", 0.0434, 0.1288, 0.6466], ["N", 0.6813, 0.0454, 0.9728], ["O", 0.1083, 0.9233, 0.8017], ["Si", 0.0468, 0.0434, 0.9117], ["O", 0.0045, 0.7366, 0.7464], ["O", 0.7758, 0.6359, 0.9406], ["O", 0.8014, 0.6803, 0.617], ["O", 0.4993, 0.4424, 0.7557], ["O", 0.7985, 0.2063, 0.8347], ["O", 0.8904, 0.2687, 0.9459], ["Sn", 0.6611, 0.2667, 0.8452], ["Si", 0.7427, 0.0832, 0.642], ["O", 0.0911, 0.5562, 0.6536], ["Si", 0.7488, 0.3481, 0.6378], ["O", 0.5196, 0.4347, 0.8596], ["O", 0.7584, 0.5728, 0.7747], ["N", 0.519, 0.7823, 0.7765], ["Si", 0.3235, 0.9723, 0.7051], ["Si", 0.4565, 0.4882, 0.8845], ["O", 0.016, 0.4571, 0.831], ["O", 0.6035, 0.9722, 0.6581], ["O", 0.2718, 0.2448, 0.8396], ["O", 0.2897, 0.3725, 0.885], ["Si", 0.2548, 0.6079, 0.6476], ["Si", 0.9714, 0.2934, 0.8323], ["O", 0.0376, 0.7626, 0.66], ["O", 0.3031, 0.5274, 0.6687], ["O", 0.8764, 0.062, 0.6451], ["Si", 0.5173, 0.0366, 0.8996], ["O", 0.3835, 0.607, 0.7354], ["Si", 0.1448, 0.8078, 0.8134], ["O", 0.5113, 0.4889, 0.9642], ["Si", 0.4438, 0.9335, 0.6508], ["Si", 0.6469, 0.4484, 0.7528], ["O", 0.4952, 0.2613, 0.8207], ["Si", 0.9574, 0.5446, 0.8477], ["Sn", 0.453, 0.5694, 0.7748], ["O", 0.8805, 0.8189, 0.6921], ["O", 0.0369, 0.5832, 0.9643], ["Sn", 0.8873, 0.2054, 0.7267], ["N", 0.2635, 0.18, 0.614], ["O", 0.3185, 0.6919, 0.9629], ["O", 0.2133, 0.8595, 0.9612], ["O", 0.6547, 0.1179, 0.9186], ["O", 0.238, 0.2052, 0.7841], ["O", 0.1028, 0.4381, 0.9134], ["O", 0.1085, 0.2694, 0.6643], ["Si", 0.996, 0.6218, 0.6435], ["O", 0.4897, 0.6457, 0.8791], ["O", 0.1925, 0.3647, 0.7128], ["Sn", 0.4131, 0.3001, 0.6428], ["O", 0.2742, 0.5819, 0.6156], ["O", 0.8074, 0.3608, 0.6062], ["O", 0.7874, 0.4671, 0.8446], ["O", 0.03, 0.6548, 0.61], ["O", 0.5835, 0.2924, 0.6336], ["O", 0.8949, 0.9026, 0.915], ["Sn", 0.5055, 0.8325, 0.7344], ["Si", 0.1756, 0.2422, 0.8664], ["N", 0.854, 0.8577, 0.9735], ["O", 0.5342, 0.4827, 0.9116], ["O", 0.3974, 0.0078, 0.6748], ["O", 0.4331, 0.0493, 0.7787], ["O", 0.6328, 0.8103, 0.7097], ["O", 0.7444, 0.54, 0.7264], ["O", 0.2322, 0.4225, 0.7682], ["O", 0.3441, 0.7698, 0.6558], ["O", 0.5378, 0.1378, 0.8727], ["O", 0.8793, 0.0356, 0.7107], ["Si", 0.8407, 0.6749, 0.7473], ["O", 0.6241, 0.2918, 0.7556], ["Si", 0.6033, 0.5755, 0.9389], ["Si", 0.2234, 0.4789, 0.7359], ["Si", 0.2831, 0.0109, 0.9422], ["O", 0.4418, 0.4855, 0.8119], ["O", 0.0102, 0.1827, 0.756], ["O", 0.634, 0.7396, 0.9367], ["Sn", 0.3023, 0.089, 0.802], ["Si", 0.4344, 0.3672, 0.8315], ["O", 0.1495, 0.0084, 0.9288], ["Si", 0.0477, 0.3133, 0.9364], ["N", 0.2022, 0.7296, 0.79], ["O", 0.4574, 0.7798, 0.8376], ["O", 0.1738, 0.7022, 0.9187], ["O", 0.3083, 0.927, 0.8263]]}, "structure_after_r2scan": {"lattice_angstrom": [[9.567, 5.524, 0.0], [-9.567, 5.524, 0.0], [0.0, 0.0, 48.424]], "sites_fractional": [["Ga", 0.9902, 0.5027, 0.5822], ["Ga", 0.1625, 0.8208, 0.5781], ["Ga", 0.0127, 0.0164, 0.5797], ["Ga", 0.1576, 0.3154, 0.5803], ["Ga", 0.3255, 0.6523, 0.5807], ["Ga", 0.3249, 0.1603, 0.5781], ["Ga", 0.4936, 0.4893, 0.5769], ["Ga", 0.6638, 0.8399, 0.58], ["Ga", 0.4962, 0.9949, 0.584], ["Ga", 0.6764, 0.3334, 0.5769], ["Ga", 0.8374, 0.6698, 0.5792], ["Ga", 0.8178, 0.1632, 0.5793], ["N", 0.166, 0.6594, 0.5655], ["N", 0.3288, 0.9931, 0.5674], ["N", 0.1693, 0.1673, 0.5615], ["N", 0.3264, 0.4865, 0.5665], ["N", 0.492, 0.8272, 0.568], ["N", 0.5021, 0.3269, 0.5669], ["N", 0.6629, 0.6656, 0.567], ["N", 0.8366, 0.0005, 0.5671], ["N", 0.6533, 0.1588, 0.5644], ["N", 0.8336, 0.5078, 0.5642], ["N", 0.0032, 0.8397, 0.5683], ["N", 0.9952, 0.3313, 0.5694], ["Ga", 0.1668, 0.6654, 0.5257], ["Ga", 0.3339, 0.9993, 0.5265], ["Ga", 0.167, 0.1672, 0.5235], ["Ga", 0.3315, 0.4979, 0.5259], ["Ga", 0.4983, 0.8332, 0.527], ["Ga", 0.5003, 0.3318, 0.5257], ["Ga", 0.6665, 0.6671, 0.526], ["Ga", 0.8342, 0.0, 0.5263], ["Ga", 0.664, 0.1646, 0.5252], ["Ga", 0.8342, 0.5014, 0.5249], ["Ga", 0.0008, 0.8351, 0.5262], ["Ga", 0.9998, 0.3336, 0.5271], ["N", 0.0, 0.5, 0.5126], ["N", 0.1667, 0.8333, 0.5126], ["N", 0.0, 0.0, 0.5126], ["N", 0.1667, 0.3333, 0.5126], ["N", 0.3333, 0.6667, 0.5126], ["N", 0.3333, 0.1667, 0.5126], ["N", 0.5, 0.5, 0.5126], ["N", 0.6667, 0.8333, 0.5126], ["N", 0.5, 0.0, 0.5126], ["N", 0.6667, 0.3333, 0.5126], ["N", 0.8333, 0.6667, 0.5126], ["N", 0.8333, 0.1667, 0.5126], ["Ga", 0.0, 0.5, 0.4721], ["Ga", 0.1667, 0.8333, 0.4721], ["Ga", 0.0, 0.0, 0.4721], ["Ga", 0.1667, 0.3333, 0.4721], ["Ga", 0.3333, 0.6667, 0.4721], ["Ga", 0.3333, 0.1667, 0.4721], ["Ga", 0.5, 0.5, 0.4721], ["Ga", 0.6667, 0.8333, 0.4721], ["Ga", 0.5, 0.0, 0.4721], ["Ga", 0.6667, 0.3333, 0.4721], ["Ga", 0.8333, 0.6667, 0.4721], ["Ga", 0.8333, 0.1667, 0.4721], ["N", 0.1667, 0.6667, 0.4589], ["N", 0.3333, 1.0, 0.4589], ["N", 0.1667, 0.1667, 0.4589], ["N", 0.3333, 0.5, 0.4589], ["N", 0.5, 0.8333, 0.4589], ["N", 0.5, 0.3333, 0.4589], ["N", 0.6667, 0.6667, 0.4589], ["N", 0.8333, 1.0, 0.4589], ["N", 0.6667, 0.1667, 0.4589], ["N", 0.8333, 0.5, 0.4589], ["N", 0.0, 0.8333, 0.4589], ["N", 1.0, 0.3333, 0.4589], ["Ga", 0.1667, 0.6667, 0.4185], ["Ga", 0.3333, 1.0, 0.4185], ["Ga", 0.1667, 0.1667, 0.4185], ["Ga", 0.3333, 0.5, 0.4185], ["Ga", 0.5, 0.8333, 0.4185], ["Ga", 0.5, 0.3333, 0.4185], ["Ga", 0.6667, 0.6667, 0.4185], ["Ga", 0.8333, 1.0, 0.4185], ["Ga", 0.6667, 0.1667, 0.4185], ["Ga", 0.8333, 0.5, 0.4185], ["Ga", 0.0, 0.8333, 0.4185], ["Ga", 1.0, 0.3333, 0.4185], ["N", 0.0, 0.5, 0.4053], ["N", 0.1667, 0.8333, 0.4053], ["N", 0.0, 0.0, 0.4053], ["N", 0.1667, 0.3333, 0.4053], ["N", 0.3333, 0.6667, 0.4053], ["N", 0.3333, 0.1667, 0.4053], ["N", 0.5, 0.5, 0.4053], ["N", 0.6667, 0.8333, 0.4053], ["N", 0.5, 0.0, 0.4053], ["N", 0.6667, 0.3333, 0.4053], ["N", 0.8333, 0.6667, 0.4053], ["N", 0.8333, 0.1667, 0.4053], ["Ga", 0.0, 0.5, 0.3649], ["Ga", 0.1667, 0.8333, 0.3649], ["Ga", 0.0, 0.0, 0.3649], ["Ga", 0.1667, 0.3333, 0.3649], ["Ga", 0.3333, 0.6667, 0.3649], ["Ga", 0.3333, 0.1667, 0.3649], ["Ga", 0.5, 0.5, 0.3649], ["Ga", 0.6667, 0.8333, 0.3649], ["Ga", 0.5, 0.0, 0.3649], ["Ga", 0.6667, 0.3333, 0.3649], ["Ga", 0.8333, 0.6667, 0.3649], ["Ga", 0.8333, 0.1667, 0.3649], ["N", 0.1667, 0.6667, 0.3517], ["N", 0.3333, 1.0, 0.3517], ["N", 0.1667, 0.1667, 0.3517], ["N", 0.3333, 0.5, 0.3517], ["N", 0.5, 0.8333, 0.3517], ["N", 0.5, 0.3333, 0.3517], ["N", 0.6667, 0.6667, 0.3517], ["N", 0.8333, 1.0, 0.3517], ["N", 0.6667, 0.1667, 0.3517], ["N", 0.8333, 0.5, 0.3517], ["N", 0.0, 0.8333, 0.3517], ["N", 1.0, 0.3333, 0.3517], ["H", 0.3333, 1.0, 0.3306], ["H", 0.1667, 0.1667, 0.3306], ["H", 0.3333, 0.5, 0.3306], ["H", 0.5, 0.8333, 0.3306], ["H", 0.6667, 0.6667, 0.3306], ["H", 0.6667, 0.1667, 0.3306], ["H", 0.8333, 0.5, 0.3306], ["H", 0.0, 0.8333, 0.3306], ["H", 1.0, 0.3333, 0.3306], ["Ga", 0.0001, 0.5088, 0.9996], ["Ga", 0.1784, 0.8397, 0.0033], ["Ga", 0.9886, 0.9898, 0.9993], ["Ga", 0.1604, 0.3339, 0.9979], ["Ga", 0.3371, 0.6696, 0.9996], ["Ga", 0.3384, 0.1653, 0.9992], ["Ga", 0.4998, 0.5003, 0.0012], ["Ga", 0.6864, 0.8471, 0.9977], ["Ga", 0.5267, 0.0086, 0.9995], ["Ga", 0.6671, 0.3345, 0.9983], ["Ga", 0.8361, 0.687, 0.9992], ["Ga", 0.8189, 0.1602, 0.0015], ["N", 0.1714, 0.6699, 0.0144], ["N", 0.3484, 0.003, 0.0129], ["N", 0.1643, 0.1637, 0.0098], ["N", 0.3293, 0.498, 0.0122], ["N", 0.5085, 0.8323, 0.012], ["N", 0.5001, 0.3328, 0.0127], ["N", 0.6644, 0.6692, 0.0136], ["N", 0.8395, 0.0086, 0.0156], ["N", 0.6684, 0.1798, 0.0169], ["N", 0.8313, 0.5105, 0.0107], ["N", 0.0114, 0.8379, 0.0142], ["N", 0.9931, 0.3349, 0.0116], ["Ga", 0.1674, 0.6667, 0.0541], ["Ga", 0.337, 0.0013, 0.0533], ["Ga", 0.1658, 0.166, 0.0521], ["Ga", 0.3325, 0.4998, 0.0529], ["Ga", 0.5017, 0.8332, 0.0526], ["Ga", 0.5009, 0.3328, 0.053], ["Ga", 0.6663, 0.6675, 0.0534], ["Ga", 0.8335, 0.0007, 0.0545], ["Ga", 0.6666, 0.1681, 0.0552], ["Ga", 0.8321, 0.5011, 0.0522], ["Ga", 0.001, 0.8336, 0.0541], ["Ga", 0.9984, 0.3332, 0.0526], ["N", 0.0, 0.5, 0.0669], ["N", 0.1667, 0.8333, 0.0669], ["N", 0.0, 0.0, 0.0669], ["N", 0.1667, 0.3333, 0.0669], ["N", 0.3333, 0.6667, 0.0669], ["N", 0.3333, 0.1667, 0.0669], ["N", 0.5, 0.5, 0.0669], ["N", 0.6667, 0.8333, 0.0669], ["N", 0.5, 0.0, 0.0669], ["N", 0.6667, 0.3333, 0.0669], ["N", 0.8333, 0.6667, 0.0669], ["N", 0.8333, 0.1667, 0.0669], ["Ga", 0.0, 0.5, 0.1073], ["Ga", 0.1667, 0.8333, 0.1073], ["Ga", 0.0, 0.0, 0.1073], ["Ga", 0.1667, 0.3333, 0.1073], ["Ga", 0.3333, 0.6667, 0.1073], ["Ga", 0.3333, 0.1667, 0.1073], ["Ga", 0.5, 0.5, 0.1073], ["Ga", 0.6667, 0.8333, 0.1073], ["Ga", 0.5, 0.0, 0.1073], ["Ga", 0.6667, 0.3333, 0.1073], ["Ga", 0.8333, 0.6667, 0.1073], ["Ga", 0.8333, 0.1667, 0.1073], ["N", 0.1667, 0.6667, 0.1205], ["N", 0.3333, 1.0, 0.1205], ["N", 0.1667, 0.1667, 0.1205], ["N", 0.3333, 0.5, 0.1205], ["N", 0.5, 0.8333, 0.1205], ["N", 0.5, 0.3333, 0.1205], ["N", 0.6667, 0.6667, 0.1205], ["N", 0.8333, 1.0, 0.1205], ["N", 0.6667, 0.1667, 0.1205], ["N", 0.8333, 0.5, 0.1205], ["N", 0.0, 0.8333, 0.1205], ["N", 1.0, 0.3333, 0.1205], ["Ga", 0.1667, 0.6667, 0.1609], ["Ga", 0.3333, 1.0, 0.1609], ["Ga", 0.1667, 0.1667, 0.1609], ["Ga", 0.3333, 0.5, 0.1609], ["Ga", 0.5, 0.8333, 0.1609], ["Ga", 0.5, 0.3333, 0.1609], ["Ga", 0.6667, 0.6667, 0.1609], ["Ga", 0.8333, 1.0, 0.1609], ["Ga", 0.6667, 0.1667, 0.1609], ["Ga", 0.8333, 0.5, 0.1609], ["Ga", 0.0, 0.8333, 0.1609], ["Ga", 1.0, 0.3333, 0.1609], ["N", 0.0, 0.5, 0.1741], ["N", 0.1667, 0.8333, 0.1741], ["N", 0.0, 0.0, 0.1741], ["N", 0.1667, 0.3333, 0.1741], ["N", 0.3333, 0.6667, 0.1741], ["N", 0.3333, 0.1667, 0.1741], ["N", 0.5, 0.5, 0.1741], ["N", 0.6667, 0.8333, 0.1741], ["N", 0.5, 0.0, 0.1741], ["N", 0.6667, 0.3333, 0.1741], ["N", 0.8333, 0.6667, 0.1741], ["N", 0.8333, 0.1667, 0.1741], ["Ga", 0.0, 0.5, 0.2145], ["Ga", 0.1667, 0.8333, 0.2145], ["Ga", 0.0, 0.0, 0.2145], ["Ga", 0.1667, 0.3333, 0.2145], ["Ga", 0.3333, 0.6667, 0.2145], ["Ga", 0.3333, 0.1667, 0.2145], ["Ga", 0.5, 0.5, 0.2145], ["Ga", 0.6667, 0.8333, 0.2145], ["Ga", 0.5, 0.0, 0.2145], ["Ga", 0.6667, 0.3333, 0.2145], ["Ga", 0.8333, 0.6667, 0.2145], ["Ga", 0.8333, 0.1667, 0.2145], ["N", 0.1667, 0.6667, 0.2278], ["N", 0.3333, 1.0, 0.2278], ["N", 0.1667, 0.1667, 0.2278], ["N", 0.3333, 0.5, 0.2278], ["N", 0.5, 0.8333, 0.2278], ["N", 0.5, 0.3333, 0.2278], ["N", 0.6667, 0.6667, 0.2278], ["N", 0.8333, 1.0, 0.2278], ["N", 0.6667, 0.1667, 0.2278], ["N", 0.8333, 0.5, 0.2278], ["N", 0.0, 0.8333, 0.2278], ["N", 1.0, 0.3333, 0.2278], ["H", 0.3333, 1.0, 0.2488], ["H", 0.1667, 0.1667, 0.2488], ["H", 0.3333, 0.5, 0.2488], ["H", 0.5, 0.8333, 0.2488], ["H", 0.6667, 0.6667, 0.2488], ["H", 0.6667, 0.1667, 0.2488], ["H", 0.8333, 0.5, 0.2488], ["H", 0.0, 0.8333, 0.2488], ["H", 1.0, 0.3333, 0.2488], ["Si", 0.6492, 0.6528, 0.6199], ["O", 0.4759, 0.8754, 0.8883], ["Si", 0.792, 0.7937, 0.9403], ["O", 0.0287, 0.2477, 0.8047], ["Si", 0.0278, 0.8634, 0.6787], ["N", 0.3128, 0.8121, 0.7216], ["O", 0.7028, 0.0592, 0.6087], ["Si", 0.2483, 0.3529, 0.6806], ["O", 0.6707, 0.2892, 0.9615], ["O", 0.5184, 0.4973, 0.6179], ["O", 0.7771, 0.224, 0.6532], ["O", 0.1529, 0.9193, 0.7015], ["Sn", 0.39, 0.8199, 0.8021], ["Si", 0.7112, 0.1786, 0.9486], ["Sn", 0.1519, 0.6935, 0.7476], ["Si", 0.4099, 0.7358, 0.8693], ["Si", 0.1199, 0.5718, 0.8964], ["O", 0.099, 0.0712, 0.8803], ["Si", 0.5078, 0.1002, 0.7504], ["O", 0.0064, 0.679, 0.8329], ["O", 0.0999, 0.5037, 0.7351], ["O", 0.242, 0.6367, 0.8729], ["O", 0.1391, 0.3454, 0.9607], ["O", 0.0653, 0.992, 0.6579], ["O", 0.0291, 0.172, 0.9198], ["O", 0.9789, 0.5388, 0.8796], ["O", 0.417, 0.9549, 0.6194], ["O", 0.3627, 0.9985, 0.9167], ["O", 0.7964, 0.7741, 0.7416], ["N", 0.1181, 0.1558, 0.6128], ["O", 0.3507, 0.1311, 0.9624], ["O", 0.5955, 0.0223, 0.7428], ["Si", 0.112, 0.2368, 0.7783], ["O", 0.4002, 0.0848, 0.7259], ["Si", 0.7901, 0.8497, 0.7127], ["O", 0.6237, 0.7795, 0.6175], ["N", 0.375, 0.3122, 0.6806], ["O", 0.0279, 0.2392, 0.8567], ["Si", 0.1768, 0.6906, 0.9517], ["O", 0.8314, 0.4872, 0.6514], ["Si", 0.0374, 0.1106, 0.6458], ["N", 0.6779, 0.0491, 0.9719], ["O", 0.0901, 0.9022, 0.7985], ["Si", 0.0333, 0.034, 0.9118], ["O", 0.9869, 0.7008, 0.7388], ["O", 0.7614, 0.6289, 0.9377], ["O", 0.8008, 0.6761, 0.6174], ["O", 0.4897, 0.4213, 0.758], ["O", 0.7835, 0.1863, 0.8322], ["O", 0.8793, 0.2659, 0.942], ["Sn", 0.6464, 0.2442, 0.8444], ["Si", 0.7374, 0.07, 0.6414], ["O", 0.0871, 0.5388, 0.6536], ["Si", 0.745, 0.3343, 0.6375], ["O", 0.5043, 0.4203, 0.8593], ["O", 0.7578, 0.5483, 0.7724], ["N", 0.4937, 0.7574, 0.7757], ["Si", 0.3131, 0.9521, 0.705], ["Si", 0.4393, 0.4772, 0.8833], ["O", 0.0008, 0.4387, 0.8314], ["O", 0.5985, 0.9601, 0.6576], ["O", 0.2564, 0.22, 0.839], ["O", 0.2728, 0.36, 0.8823], ["Si", 0.2508, 0.5915, 0.6475], ["Si", 0.9564, 0.2749, 0.8311], ["O", 0.0359, 0.7454, 0.6606], ["O", 0.2986, 0.5071, 0.6675], ["O", 0.8711, 0.048, 0.6433], ["Si", 0.5, 0.0249, 0.8997], ["O", 0.3781, 0.5844, 0.7337], ["Si", 0.1218, 0.7861, 0.8117], ["O", 0.5038, 0.4841, 0.964], ["Si", 0.4367, 0.9165, 0.6508], ["Si", 0.6337, 0.4226, 0.7527], ["O", 0.4792, 0.2431, 0.8201], ["Si", 0.9401, 0.5265, 0.8474], ["Sn", 0.4396, 0.5495, 0.7753], ["O", 0.8693, 0.7985, 0.6904], ["O", 0.0299, 0.5741, 0.9639], ["Sn", 0.8772, 0.1842, 0.7259], ["N", 0.2601, 0.1656, 0.6143], ["O", 0.3116, 0.6864, 0.9623], ["O", 0.204, 0.8524, 0.9609], ["O", 0.6365, 0.113, 0.9183], ["O", 0.224, 0.1855, 0.7832], ["O", 0.0984, 0.4334, 0.9117], ["O", 0.1032, 0.2501, 0.6638], ["Si", 0.9921, 0.6051, 0.6439], ["O", 0.4716, 0.6333, 0.8766], ["O", 0.1861, 0.3439, 0.7119], ["Sn", 0.4101, 0.2844, 0.6431], ["O", 0.2697, 0.5711, 0.615], ["O", 0.8047, 0.3501, 0.606], ["O", 0.7698, 0.4445, 0.8445], ["O", 0.0241, 0.64, 0.6107], ["O", 0.5793, 0.2761, 0.6329], ["O", 0.8802, 0.8962, 0.9146], ["Sn", 0.4917, 0.8086, 0.7336], ["Si", 0.1593, 0.2219, 0.8658], ["N", 0.8469, 0.8496, 0.973], ["O", 0.5118, 0.4752, 0.9113], ["O", 0.3889, 0.9892, 0.6748], ["O", 0.4188, 0.0259, 0.7797], ["O", 0.6237, 0.7951, 0.7086], ["O", 0.7169, 0.508, 0.7245], ["O", 0.2226, 0.4042, 0.7671], ["O", 0.3428, 0.7523, 0.6563], ["O", 0.5187, 0.1211, 0.8717], ["O", 0.8729, 0.015, 0.7102], ["Si", 0.8256, 0.6444, 0.7439], ["O", 0.6108, 0.2665, 0.7562], ["Si", 0.5898, 0.5697, 0.9381], ["Si", 0.2171, 0.4589, 0.7347], ["Si", 0.2699, 0.0029, 0.9423], ["O", 0.4197, 0.4634, 0.8119], ["O", 0.0022, 0.1658, 0.7544], ["O", 0.6208, 0.7339, 0.9367], ["Sn", 0.2831, 0.0699, 0.8032], ["Si", 0.4189, 0.3478, 0.8317], ["O", 0.1341, 0.0017, 0.9301], ["Si", 0.0377, 0.3079, 0.9349], ["N", 0.1848, 0.7098, 0.7889], ["O", 0.4481, 0.7788, 0.8369], ["O", 0.1637, 0.6957, 0.9184], ["O", 0.2814, 0.9049, 0.8261]]}, "definitions": "The barrier for holes is the channel's valence edge less the insulator's, and that for electrons is the insulator's conduction edge less the channel's. By our own rule, the glass's valence edge passes over one filled level for every 20 anions, which in oxides usually puts it 0.2 to 0.7 eV under the highest, and with nitrogen can put it further. Its conduction edge passes over up to as many empty levels that are spread over fewer than ten atoms.", "notes_on_the_results": {"why_null": "Most of this design's stacks have no gap, so charge can cross their interfaces and pin the line-up. The mean barriers are left null, as are those of each stack with no gap."}, "run_times": ["r²SCAN and HSE06 on the channel's crystal (4 atoms): 11 s on 16 vCPUs (Intel Xeon).", "melt, quench and vibrations of the glass with PET-MAD, 6 runs (116 atoms): 1,977 to 2,697 s each on 4 vCPUs (AMD EPYC).", "r²SCAN relaxation of the glass in the DFT code, 6 runs (116 atoms): 397 to 1,104 s each on 16 vCPUs (Intel Xeon).", "levels of the glass in the DFT code, once with HSE06 and twice with dielectric-dependent PBE0, 6 runs (116 atoms): 349 to 470 s each on 16 vCPUs (Intel Xeon).", "melt and quench of the insulator on the channel with PET-MAD, 10 runs (293 atoms): 1,261 to 1,704 s each on 16 vCPUs (AMD EPYC).", "r²SCAN relaxation of the stack in the DFT code, 10 runs (383 atoms): 493 to 1,482 s each on 16 vCPUs (Intel Xeon)."]}